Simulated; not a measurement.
{"formula": "AgNiO2", "space_group": "P6_3/mmc", "property": "surface energy and work function", "of": {"face": "(1 0 -1 0)", "termination": "AgO2, with 2 Ni at 0.84 Å beneath it as cut"}, "method": {"name": "r²SCAN on a slab", "program": "dft", "known_error": "In our r²SCAN tests on four faces of Fe and Ni, work functions were 0.25 to 1.0 eV too low, and Fe's mean surface energy matched measurement; other magnets' are untested."}, "notes": ["The slab was started in the crystal's magnetic order, and no other was tried at the face.", "The surface stress is rough: in our test on one face of a metal, it went from 0.8 to 1.9 N/m with the mesh and the thickness.", "The moments are sizes, for each element's outermost atoms, however deep those lie. Each is within a sphere whose radius is about 0.4 of its atom's shortest bond, so a change in that bond at the face changes the value by that alone.", "The cut breaks 11.2 Ag–Ag (2.92 Å) and 11.2 Ni–O (1.95 Å) bonds per nm², for the two new faces together.", "The slab's atoms weren't shaken in DFT, so any distortion that orders the orbitals at the face may have been missed. In our tests with a U on six faces whose ions have a choice of orbitals, shaking lowered two surface energies, by 12 and 23%.", "The slab is bare and stoichiometric. A learned potential (PET-OMat) chose its cut and starting positions, from which r²SCAN relaxed it. A reconstruction may have been missed, and no other thickness was tried.", "The remaining notes are on the crystal's structure and ground state.", "Without a U, r²SCAN can turn an insulating oxide or halide with moments into a metal.", "r²SCAN can give a metal moments that are too large, or that the real one lacks, and can choose the wrong order."], "caution": "Some of these results are doubtful; see the notes after them.", "structure": {"cell": {"a": 2.924, "c": 12.223}, "sites": [["Ag", "2c", "1/3", "2/3", 0.25], ["Ni", "2a", 0, 0, 0], ["O", "4f", "1/3", "2/3", 0.0797]], "relaxed_in": "r²SCAN", "starting_structure": "a calculated one from the Materials Project", "slab": {"atoms": 40, "thickness_A": 12.7, "surface_cell": {"a": 2.92, "b": 12.22, "gamma": 90.0}}}, "values": {"surface_energy_J_per_m2": 0.73, "work_function_eV": 5.42, "tensile_surface_stress_averaged_over_directions_N_per_m": 3.4, "outer_atoms_move_out_from_slab_middle_A": {"Ag": -0.03, "O": -0.03}, "moment_within_spheres_of_topmost_atoms_μB": {"Ni": 0.87}, "their_moment_within_spheres_in_the_crystal_μB": {"Ni": 0.98}}, "ground_state": {"method": "r²SCAN", "program": "dft", "energy_above_hull_meV_per_atom": 0, "magnetic_order": "ferromagnetic"}, "notes_on_the_results": {"notes": ["In r²SCAN+U (U = 2.4 eV on Ni) the crystal is a metal. Here it's relaxed and cut without the U, which our slabs keep only for closed shells, or for magnets with a clear gap. The slab's d or f electrons may still have settled in other orbitals than the crystal's, which isn't checked directly.", "The remaining notes are on the crystal's structure and ground state.", "The Ni ions lie on a symmetry axis and, by a rough count from the net moment, may have their d level partly filled, and no run started from a Jahn–Teller distortion that alternates from ion to ion. So r²SCAN could have missed a gap that needs such a distortion, or an order of the orbitals or charges."]}, "run_times": {"this_property": ["The learned potential PET-OMat, first guess at the structure, which DFT may not use (8 atoms): 10 s on 4 vCPUs (Intel Xeon).", "The learned potential PET-OMat, screening and relaxations of candidate slabs, 3 runs (at most 96 atoms): from 40 s (1 face) to 4.0 min (13 faces) on 16 vCPUs (AMD EPYC), summing to 6.4 min.", "r²SCAN relaxation in a fixed cell, 5 runs (spin-polarised, cell with vacuum): from 35 s (16 atoms, 104 k-points, 7 steps) to 8.8 min (80 atoms, 21 k-points, 10 steps) on 16 vCPUs (AMD EPYC), summing to 14 min.", "r²SCAN single point, 9 runs (spin-polarised): from 49 s (16 atoms, 209 k-points, cell with vacuum) to 5.8 min (80 atoms, 50 k-points, cell with vacuum) on 16 vCPUs, summing to 17 min.", "Together these used 9.9 vCPU-hours.", "These runs were for 5 cuts of its faces together."]}}